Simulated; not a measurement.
{"property": "binding energies and charge levels of a defect pair", "host": "orthorhombic Si₂N₂O", "formula": "Si2N2O", "space_group": "Cmc2_1", "defect": "F on a site of O next to O on a site of N", "symbol": "F_O–O_N", "method": "The defects' values and the gaps are calculated by DFT, and not measured. The main ones are the hybrid HSE06's, with PBE0's and r²SCAN's beside them where those were obtained. The program is the DFT code, a plane-wave PAW code, at 420 eV, with one mean-value k-point in each supercell. In every functional the cell is held at r²SCAN's lattice, and the host's sites and the distances between them are r²SCAN's. At each charge r²SCAN relaxed many starts in the small cell (sites, bonds made or broken, spins and random moves), and the best of those in the main cell. HSE06 then relaxed the best few at the charges that might be stable, with further starts where a carrier might settle on one atom. PBE0, whose gap is wider, relaxed HSE06's lowest states again. Charged cells have Kumagai and Oba's correction (Phys. Rev. B 89, 195205), by our own code, with the static permittivity. Band edges are the perfect crystal's in the same functional, a hybrid's from a coarse mesh plus r²SCAN's change to a fine one, and they aren't shifted to the measured gap. As a check of the size, r²SCAN's lowest structures were relaxed again in the large cell. There is no spin–orbit coupling, dispersion term or vibrational energy. Each run's spin is collinear and fixed. Open shells with no net spin were tried only on dangling bonds in a covalent crystal, or where some moments had turned over by themselves. Holes on separate anions were mostly tried only with parallel spins, so their net spin is undecided.", "known_error": "Against 60 measured levels of pairs, most of them in Si and none a deep one in an oxide, this method's HSE06 missed by 0.09 eV on average and by at most 0.42, so close levels or spins may be in the wrong order, and 14 of the 60 came out metastable or at or beyond a band's edge. Against 18 measured binding energies HSE06 missed by 0.21 eV on average and by at most 0.74, nearly always binding too strongly. Other functionals' values weren't checked against measurements. Levels in wide-gap oxides and nitrides are probably less sure, since they move with the share of exact exchange. The large cell moved about 95% of r²SCAN's levels and bindings by 0.09 eV or less, though it tends to move a layered host's further. Searching 61 defects again, with three times the random moves, found a lower state in HSE06 for 5 of them, by 0.2 to 0.5 eV, and at 7 of 183 stable charges.", "definitions": "The two parts are nearest neighbours of their kinds of site, and an interstitial lies beside its partner or on an atom beside it. A binding energy is the separate parts' energy less the pair's, so it's positive where they attract. At a fixed charge the parts share it in the cheapest way that their counted states allow, which may leave a hole (h⁺) or an electron (e⁻) to the crystal. At a given Fermi level each has its own stable charge, and electrons come and go at that level. A neutral defect is the lowest of its neutral state and its charged ones with their carriers given to the crystal, at the band's edge or self-trapped. Each charge has the lowest sites, shape and spin that were found for it, so a level may join states on unlike sites. Levels are thermodynamic. Stable charges, structures and unlabelled values are HSE06's. A level at or just beyond an edge is of a localised state, and may lie inside the real gap, above all where HSE06's is too narrow. Another functional's values are for the same charges, from its own valence band, and may lie outside its own gap. They're left out where no such state was obtained in it, or its lowest isn't counted. A state isn't counted if a carrier has over 30% of its weight spread on the far half of the atoms, so shallow, hydrogen-like levels are missing, and such a donor or acceptor shows as charged across the gap. Nor is one in which the host breaks down at an extreme charge, by joining its anions with more holes than the parts bring or by further atoms leaving their sites, though most that have a milder charge's shape do count, as do most pairs with v_O at +2. Such states weren't searched in full. A state's energy is its cell's less the perfect cell's, with its electrons exchanged at the valence band's top and no reservoir for its atoms. Its nearest atoms are in Å from its middle. An atom's moment is the spin in its share of the cell, which can be a neighbour's dangling bond's. A small v is a vacancy.", "notes_with_values_in_HSE06_unless_they_name_another_method": ["Some of these results are doubtful; see the notes after them."], "band_gap_eV": {"HSE06": 6.61, "PBE0": 7.36, "r2SCAN": 5.61}, "binding_energies": {"at_fixed_charge": [{"reaction": "F_O(+1) + O_N(+1) → F_O–O_N(+2)", "binding_eV": {"HSE06": -0.6, "PBE0": -0.6, "r2SCAN": -0.6, "r2SCAN_in_the_large_cell": -0.59}}, {"reaction": "F_O(-1) + O_N(+1) → F_O–O_N(0)", "binding_eV": {"HSE06": 1.99, "PBE0": 1.99, "r2SCAN": 1.98, "r2SCAN_in_the_large_cell": 1.99}}, {"reaction": "F_O(-1) + O_N(-1) → F_O–O_N(-2)", "binding_eV": {"HSE06": 0.41, "PBE0": 0.41, "r2SCAN": 0.35, "r2SCAN_in_the_large_cell": 0.31}}], "by_fermi_level_in_HSE06": [{"fermi_level": "the valence band's top", "reaction": "F_O(+1) + O_N(+1) → F_O–O_N(+2)", "binding_eV": {"HSE06": -0.6}}, {"fermi_level": "mid-gap", "reaction": "F_O(+1) + O_N(+1) + 2 e⁻ → F_O–O_N(0)", "binding_eV": {"HSE06": 0.83}}, {"fermi_level": "the conduction band's bottom", "reaction": "F_O(-1) + O_N(-3) → F_O–O_N(-2) + 2 e⁻", "binding_eV": {"HSE06": -0.41}}], "between_neutral_defects_in_HSE06": {"binding_eV": {"HSE06": 3.41}, "with_their_carriers_in_the_crystal": []}, "further_apart_in_r2SCAN": {"charge": 2, "about": "Some pairings beyond nearest neighbours, on the nearest pair's kinds of site, each relaxed once at its spin, with no search. A negative energy means that it's bound more strongly.", "pairings": [{"sites_apart_Å": 3.89, "energy_above_the_nearest_pair_eV": {"r2SCAN": -0.04}}]}}, "stable_charges_in_HSE06": [2, 0, -2], "charge_transition_levels": [{"transition": "(+2/0)", "above_valence_band_eV": {"HSE06": 2.59, "PBE0": 2.98, "r2SCAN": 1.88, "r2SCAN_in_the_large_cell": 1.88}, "below_conduction_band_in_HSE06_eV": 4.02}, {"transition": "(0/-2)", "above_valence_band_eV": {"HSE06": 5.35, "PBE0": 5.74, "r2SCAN": 4.7, "r2SCAN_in_the_large_cell": 4.71}, "below_conduction_band_in_HSE06_eV": 1.26}], "levels_of_metastable_charges_between": [{"transition": "(+2/+1)", "above_valence_band_eV": {"HSE06": 3.79, "r2SCAN": 3.06}, "below_conduction_band_in_HSE06_eV": 2.82}, {"transition": "(+1/0)", "above_valence_band_eV": {"HSE06": 1.38, "r2SCAN": 0.69}, "below_conduction_band_in_HSE06_eV": 5.22}, {"transition": "(0/-1)", "above_valence_band_eV": {"HSE06": 5.82, "r2SCAN": 5.09}, "below_conduction_band_in_HSE06_eV": 0.78}, {"transition": "(-1/-2)", "above_valence_band_eV": {"HSE06": 4.87, "r2SCAN": 4.31}, "below_conduction_band_in_HSE06_eV": 1.74}], "parts_alone": {"F_O": {"stable_charges_in_HSE06": [1, -1], "charge_transition_levels": [{"transition": "(+1/-1)", "above_valence_band_eV": {"HSE06": 3.88, "PBE0": 4.27, "r2SCAN": 3.17, "r2SCAN_in_the_large_cell": 3.17}, "below_conduction_band_in_HSE06_eV": 2.72}], "levels_of_metastable_charges_between": [{"transition": "(+1/0)", "above_valence_band_eV": {"HSE06": 4.51, "r2SCAN": 3.77}, "below_conduction_band_in_HSE06_eV": 2.1}, {"transition": "(0/-1)", "above_valence_band_eV": {"HSE06": 3.26, "r2SCAN": 2.57}, "below_conduction_band_in_HSE06_eV": 3.35}]}, "O_N": {"stable_charges_in_HSE06": [1, -1, -3], "charge_transition_levels": [{"transition": "(+1/-1)", "above_valence_band_eV": {"HSE06": 4.56, "PBE0": 4.95, "r2SCAN": 3.88, "r2SCAN_in_the_large_cell": 3.87}, "below_conduction_band_in_HSE06_eV": 2.05}, {"transition": "(-1/-3)", "above_valence_band_eV": {"HSE06": 6.2, "PBE0": 6.59, "r2SCAN": 5.52, "r2SCAN_in_the_large_cell": 5.56}, "below_conduction_band_in_HSE06_eV": 0.41}], "levels_of_metastable_charges_between": [{"transition": "(+1/0)", "above_valence_band_eV": {"HSE06": 4.67, "PBE0": 5.06, "r2SCAN": 3.91, "r2SCAN_in_the_large_cell": 3.9}, "below_conduction_band_in_HSE06_eV": 1.94}, {"transition": "(0/-1)", "above_valence_band_eV": {"HSE06": 4.44, "PBE0": 4.84, "r2SCAN": 3.85, "r2SCAN_in_the_large_cell": 3.84}, "below_conduction_band_in_HSE06_eV": 2.17}, {"transition": "(-1/-2)", "above_valence_band_eV": {"HSE06": 6.38, "PBE0": 6.78, "r2SCAN": 5.7, "r2SCAN_in_the_large_cell": 5.75}, "below_conduction_band_in_HSE06_eV": 0.22}, {"transition": "(-2/-3)", "above_valence_band_eV": {"HSE06": 6.01, "PBE0": 6.4, "r2SCAN": 5.34, "r2SCAN_in_the_large_cell": 5.36}, "below_conduction_band_in_HSE06_eV": 0.6}]}}, "states": [{"method": "HSE06", "charge": 2, "stable_for_fermi_levels_eV": [0.0, 2.59], "net_spin_μB": 0, "structure": "One F lies on a 2-fold site of O, with 2 Si at 1.76 to 1.82 Å. One O lies on a 3-fold site of N, with 3 Si at 1.78 to 1.79 Å. Those two atoms are 3.62 Å apart.", "energy_eV": {"HSE06": -426.277}, "of_which_Kumagai_Oba_correction_eV": 1.037, "nearest_atoms": ["F 1.00 0.22 -1.50", "O -1.00 -0.22 1.50", "Si -0.72 -0.09 -1.73", "Si -1.91 1.09 0.72", "Si -0.57 -0.05 3.22", "Si -0.57 -1.77 0.72", "Si 2.77 -0.10 -1.73"]}, {"method": "HSE06", "charge": 1, "stable_for_fermi_levels_eV": null, "net_spin_μB": 1, "structure": "One F lies 0.70 Å from a 2-fold site of O, with 1 Si at 1.65 Å. One O lies on a 3-fold site of N, with 3 Si at 1.72 to 1.86 Å. Those two atoms are 3.64 Å apart. Its largest moments, in μB, are 0.55 on Si, 0.13 on F and 0.11 on O.", "energy_eV": {"HSE06": -422.488}, "of_which_Kumagai_Oba_correction_eV": 0.264}, {"method": "HSE06", "charge": 0, "stable_for_fermi_levels_eV": [2.59, 5.35], "net_spin_μB": 0, "structure": "One F lies between the sites, with 1 Si at 1.62 Å. One O lies on a 3-fold site of N, with 2 Si at 1.65 Å. A 2-fold site of O is empty, 1.81 Å from the F and 2.87 Å from the O. Those two atoms are 4.24 Å apart. Of the host's other atoms, these have drawn together: Si–Si from 3.14 to 2.47 Å.", "energy_eV": {"HSE06": -421.105}, "of_which_Kumagai_Oba_correction_eV": 0, "nearest_atoms": ["F 0.54 1.72 -0.76", "O -1.26 -1.85 0.68", "Si -0.24 0.34 -0.38", "Si 2.14 -0.25 -0.16", "Si -0.86 -1.89 2.27", "Si -2.16 -2.98 -0.14"], "next_state_found": {"method": "HSE06", "higher_by_eV": {"HSE06": 0.3}, "net_spin_μB": 0, "structure": "One F lies between the sites, with 1 Si at 1.62 Å. One O lies 0.62 Å from a 3-fold site of N, with 2 Si at 1.63 to 1.64 Å. A 2-fold site of O is empty, 1.27 Å from the F and 3.33 Å from the O. Those two atoms are 2.33 Å apart. Of the host's other atoms, these have drawn together: Si–Si from 3.14 to 2.39 Å."}}, {"method": "HSE06", "charge": -1, "stable_for_fermi_levels_eV": null, "net_spin_μB": 1, "structure": "One F lies between the sites, with 1 Si at 1.71 Å. One O lies 0.37 Å from a 3-fold site of N, with 2 Si at 1.64 to 1.65 Å. Those two atoms are 2.56 Å apart. Of the host's other atoms, these have drawn together: Si–Si from 3.14 to 2.32 Å. Its largest moments, in μB, are 0.50 on Si.", "energy_eV": {"HSE06": -415.283}, "of_which_Kumagai_Oba_correction_eV": 0.252}, {"method": "HSE06", "charge": -2, "stable_for_fermi_levels_eV": [5.35, 6.61], "net_spin_μB": 0, "structure": "One F lies between the sites, with 1 Si at 1.78 Å. A 3-fold site of N is empty, 1.78 Å from the F. Of the host's other atoms, these have drawn together: Si–Si from 3.04 to 2.40 Å and Si–Si from 2.94 to 2.39 Å.", "energy_eV": {"HSE06": -410.413}, "of_which_Kumagai_Oba_correction_eV": 1.017, "nearest_atoms": ["F -0.70 -0.22 -0.50", "Si 0.33 1.17 -0.06", "Si 1.69 -0.78 -0.39", "Si 0.21 0.26 2.15"], "next_state_found": {"method": "HSE06", "higher_by_eV": {"HSE06": 0.05}, "net_spin_μB": 0, "structure": "One F lies between the sites, with 2 Si at 1.89 to 2.16 Å, 1 O at 2.29 Å and 1 N at 2.38 Å. A 3-fold site of N is empty, 1.93 Å from the F. Of the host's other atoms, these have drawn together: Si–Si from 2.96 to 2.47 Å and Si–Si from 2.94 to 2.38 Å."}}, {"method": "HSE06", "charge": -3, "stable_for_fermi_levels_eV": null, "net_spin_μB": 1, "structure": "One F lies between the sites, with 1 Si at 1.71 Å. A 3-fold site of N is empty, 3.16 Å from the F. Of the host's other atoms, these have drawn together: Si–Si from 2.94 to 2.42 Å and Si–Si from 3.04 to 2.32 Å. Its largest moments, in μB, are 0.34 on Si and 0.18 on Si.", "energy_eV": {"HSE06": -403.492}, "of_which_Kumagai_Oba_correction_eV": 2.233}, {"method": "HSE06", "charge": -4, "stable_for_fermi_levels_eV": null, "net_spin_μB": 0, "structure": "One F lies between the sites, with 3 Si at 1.85 to 2.41 Å. One O lies between the sites, with 2 Si at 1.71 to 1.74 Å. A 2-fold site of O is empty, 1.46 Å from the F and 3.83 Å from the O. A 3-fold site of N is empty, 3.12 Å from the F and 1.84 Å from the O. The two empty sites are 2.71 Å apart. Those two atoms are 4.65 Å apart. Of the host's other atoms, these have drawn together: Si–Si from 3.14 to 2.39 Å and Si–Si from 2.94 to 2.41 Å.", "energy_eV": {"HSE06": -396.694}, "of_which_Kumagai_Oba_correction_eV": 3.841}], "search": {"charges_tried": [-4, -3, -2, -1, 0, 1, 2], "r2SCAN_relaxations_in_the_small_cell": 403, "r2SCAN_relaxations_in_the_main_cell": 61, "HSE06_relaxations": 26}, "host_crystal": {"lattice": "relaxed in r²SCAN", "primitive_cell_Å": ["0.0000 0.0000 4.8561", "4.4422 2.7507 0.0000", "-4.4422 2.7507 0.0000"], "atoms_Å": ["Si -2.8714 3.5795 4.8557", "Si 2.8714 1.9219 2.4276", "Si 2.8714 3.5795 4.8557", "Si -2.8714 1.9219 2.4276", "O 0.0000 1.1598 0.2482", "O 0.0000 4.3416 2.6763", "N -2.5025 3.4336 3.1812", "N 2.5025 2.0679 0.7531", "N 2.5025 3.4336 3.1812", "N -2.5025 2.0679 0.7531"], "static_permittivity_in_r2SCAN_xx_yy_zz": [5.3, 6.1, 6.4], "supercells": {"small": {"atoms": 80, "nearest_image_Å": 10.4}, "main": {"atoms": 160, "nearest_image_Å": 13.5, "matrix": [[-2, 2, 1], [-2, -2, -1], [0, -2, 1]], "k_point": [0.23, 0.27, -0.25]}, "large": {"atoms": 320, "nearest_image_Å": 17.2}}}, "notes_on_the_results": {"notes_with_values_in_HSE06_unless_they_name_another_method": ["F_O(0) has more of the host's atoms off their sites than at +1, so its further carriers may be held by the rearranged host as much as by the defect.", "As the cell gives it, F_O would also take the charge -2 within 0.3 eV of the conduction band. That isn't counted, as those electrons may be the host's own, and so may those of any level as near to that band.", "O_N(-3) has more electrons than such parts usually hold, near the conduction band, so some may be the host's own."]}, "run_times": ["search of many r²SCAN relaxations, four at a time, in the small cell, 11 runs (80 atoms): 550 to 1,451 s each on 16 vCPUs (AMD EPYC).", "r²SCAN relaxation, in the main cell, 63 runs: 28 to 241 s each on 8 vCPUs (AMD EPYC, Intel Xeon).", "HSE06 band edges, in the primitive cell (10 atoms): 25 s on 32 vCPUs (AMD EPYC).", "r²SCAN band edges, in the primitive cell, 2 runs (10 atoms): 5 to 22 s each on 32 vCPUs (AMD EPYC).", "HSE06 relaxation, in the main cell, 27 runs: 5 to 20 s each on one H100.", "r²SCAN relaxation, in the large cell, 4 runs: 4 to 6 s each on one H100.", "PBE0 relaxation, in the main cell, 4 runs: 5 to 6 s each on one H100.", "PBE0 band edges, in the primitive cell (10 atoms): 18 s on 32 vCPUs (AMD EPYC)."]}